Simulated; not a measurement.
{"formula": "SrMoO3", "space_group": "Pm-3m", "property": "surface energy and work function", "of": {"face": "(3 1 0)", "terminations": ["Sr (out of SrMoO), with half a plane of O at 0.63 Å and SrMoO at 1.27 Å beneath it as cut", "half a plane of O, with MoO (out of SrMoO) at 0.63 Å and 2 O at 1.27 Å beneath it as cut"]}, "method": {"name": "r²SCAN on a slab", "program": "dft", "known_error": "In our r²SCAN tests on four faces of Fe and Ni, work functions were 0.25 to 1.0 eV too low, and Fe's mean surface energy matched measurement; other magnets' are untested."}, "notes": ["The slab was started in the crystal's magnetic order, and no other was tried at the face.", "The surface stress is rough: in our test on one face of a metal, it went from 0.8 to 1.9 N/m with the mesh and the thickness.", "The moments are sizes, for each element's outermost atoms, however deep those lie. Each is within a sphere whose radius is about 0.4 of its atom's shortest bond, so a change in that bond at the face changes the value by that alone.", "The cut isn't flat, but goes round some atoms.", "The cut breaks 28.0 Sr–O (2.81 to 2.83 Å) and 8.0 Mo–O (2.00 Å) bonds per nm², for the two new faces together.", "The slab's two sides differ, so its energy and stress are their means, and any pair of numbers is in the order of the terminations.", "In r²SCAN+U (U = 2.7 eV on Mo) the crystal is a metal. Here it's relaxed and cut without the U, since our slabs can't be started from the orbitals that it fills with one. The slab's d or f electrons may still have settled in other orbitals than the crystal's, which isn't checked directly.", "The slab's atoms weren't shaken in DFT, so any distortion that orders the orbitals at the face may have been missed. In our tests with a U on six faces whose ions have a choice of orbitals, shaking lowered two surface energies, by 12 and 23%.", "The slab is bare and stoichiometric. A learned potential (PET-OMat) chose its cut and starting positions, from which r²SCAN relaxed it, with its middle held. A reconstruction may have been missed, and no other thickness was tried.", "The remaining notes are on the crystal's structure and ground state.", "Without a U, r²SCAN can turn an insulating oxide or halide with moments into a metal.", "r²SCAN can give a metal moments that are too large, or that the real one lacks, and can choose the wrong order."], "caution": "Some of these results are doubtful; see the notes after them.", "structure": {"cell": {"a": 3.986}, "sites": [["Sr", "1a", 0, 0, 0], ["Mo", "1b", 0.5, 0.5, 0.5], ["O", "3c", 0, 0.5, 0.5]], "relaxed_in": "r²SCAN", "starting_structure": "a calculated one from the Materials Project", "slab": {"atoms": 50, "thickness_A": 12.7, "surface_cell": {"a": 3.94, "b": 12.67, "gamma": 90.0}}}, "values": {"mean_surface_energy_J_per_m2": 1.5, "work_function_eV": [2.28, 3.56], "mean_tensile_surface_stress_averaged_over_directions_N_per_m": 1.4, "outer_atoms_move_out_from_slab_middle_A": [{"Sr": -0.02}, {"O": 0.01}], "moment_within_spheres_of_topmost_atoms_μB": [{"Mo": 0.06}, {"Mo": 0.02}], "their_moment_within_spheres_in_the_crystal_μB": [{"Mo": 0.78}, {"Mo": 0.78}]}, "ground_state": {"method": "r²SCAN", "program": "dft", "energy_above_hull_meV_per_atom": 0, "magnetic_order": "antiferromagnetic"}, "notes_on_the_results": {"notes": ["Relaxed in the learned potential, the crystal itself gains a little by distorting, which may have lowered this surface energy by up to 0.10 J/m².", "Another cut of this face gives 1.49 J/m², as the mean of its two sides.", "The remaining notes are on the crystal's structure and ground state.", "In its magnetic order, a distortion strains the crystal by up to 1.0%, which is averaged out in the structure that is given."]}, "run_times": {"this_property": ["The learned potential PET-OMat, first guess at the structure, which DFT may not use (10 atoms): 7 s on 4 vCPUs (Intel Xeon).", "The learned potential PET-OMat, screening and relaxations of candidate slabs, 4 runs (at most 96 atoms): from 41 s (1 face) to 4.5 min (7 faces) on 16 vCPUs, summing to 8.1 min.", "r²SCAN relaxation in a fixed cell, 6 runs (spin-polarised, cell with vacuum): from 20 min (50 atoms, 30 k-points, 11 steps) to 71 min (50 atoms, 28 k-points, 28 steps) on 16 vCPUs (AMD EPYC), summing to 4.2 h.", "r²SCAN relaxation in a fixed cell (50 atoms, 30 k-points, spin-polarised, cell with vacuum, 13 steps): 50 min on 32 vCPUs (AMD EPYC).", "r²SCAN single point, 9 runs (spin-polarised): from 71 s (10 atoms, 1,820 k-points) to 14 min (60 atoms, 49 k-points, cell with vacuum) on 16 vCPUs, summing to 70 min.", "r²SCAN single point (50 atoms, 60 k-points, spin-polarised, cell with vacuum): 23 min on 32 vCPUs (AMD EPYC).", "r²SCAN relaxation in a fixed cell, with its SCF unconverged (50 atoms, 30 k-points, spin-polarised, cell with vacuum, 4 steps): 19 min on 16 vCPUs (AMD EPYC).", "Together these used 132 vCPU-hours.", "These runs were for 7 cuts of its faces together."]}}